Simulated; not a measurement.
{"formula": "RbSrZnCl5", "space_group": "C2/c", "property": "Bader charges", "method": {"name": "r²SCAN+rVV10, with Bader's analysis of the density", "program": "our DFT code", "known_error": "In our tests on over 100 crystals, our DFT code's and VASP's mean charges of an element differed by 0.01 e in the median, and by about 0.3 e at most, in perchlorates, where our DFT code's match a calculation with all the electrons."}, "notes": ["Sites are numbered by element in the order of the structure's list, and are given only where an element's atoms differ by 0.05 e or more.", "A Bader charge is not an oxidation state: in a salt it's usually smaller, and in an alloy it also counts how the atoms share the space.", "Our own script averages the atoms' charges, and gives any maximum of the density on a bond between two like atoms of a non-metal or metalloid to those atoms.", "The remaining notes are on the crystal's structure and ground state.", "The gap of a halide in r²SCAN+rVV10 is typically 25 to 35% too narrow, by our tests."], "structure": {"cell": {"a": 9.032, "b": 12.286, "c": 9.808, "beta": 112.86}, "sites": [["Rb", "4e", 0, 0.3556, 0.25], ["Sr", "4a", 0, 0, 0], ["Zn", "4e", 0, 0.6852, 0.25], ["Cl", "4e", 0, 0.1021, 0.25], ["Cl", "8f", 0.1232, 0.2109, 0.6344], ["Cl", "8f", 0.17, 0.423, 0.9341]], "relaxed_in": "r²SCAN+rVV10", "starting_structure": "a calculated one from the Alexandria database"}, "values": {"mean_charges_e": {"Rb": 0.88, "Sr": 1.63, "Zn": 1.19, "Cl": -0.74}, "charges_of_unlike_sites_e": {"Cl1": -0.81, "Cl2": -0.72, "Cl3": -0.72}, "mean_basin_volumes_Å3": {"Rb": 29.4, "Sr": 18.8, "Zn": 12.7, "Cl": 36.6}}, "ground_state": {"method": "r²SCAN+rVV10", "program": "our DFT code", "energy_above_hull_meV_per_atom": 56, "magnetic_order": "none"}, "notes_on_the_results": {"notes": ["The basins leave out 3% of the cell, where the density is under 0.001 electrons per bohr³."]}, "run_times": {"this_property": ["Our DFT code, r²SCAN+rVV10 single point with Bader charges (16 atoms, 84 k-points): 15 s on 16 vCPUs (AMD EPYC)."]}}